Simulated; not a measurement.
{"material": "P6/mmm YGa₂(10-11) on P-3m1 Sc₂C(01-11)", "family": "joints between two conductors", "design": {"substrate": "Sc2C", "film": "YGa2", "fit": 1}, "method": "One abrupt interface between two stoichiometric slabs in vacuum, at 0 K, with the film strained to the substrate. Indices are on the axes of each space group's standard setting. Each crystal was relaxed beforehand in r²SCAN+rVV10 in VASP. The learned potential PET-MAD ranked its faces and endings, and with D3 chose the arrangement, and but for magnetic metals and some other magnets set the film's thinning and inner displacements and each slab's far face, which DFT holds as they are. r²SCAN+rVV10 in our DFT code (PAW, 480 eV, dipole correction) relaxed up to 6 Å on each side of the interface, and the same atoms of each slab alone, for up to three pairs of endings. The values are those of the pair with the highest work of separation less the cost of its two cuts, which is the potential's less what the bare slabs gain in DFT.", "check_against_measurements": {"summary": "The works were compared with published values for 30 pairs. The 6 pairs of solid elements, whose values rest on estimated surface energies, were 0.27 J/m² off (root mean square), but the 24 of a metal on a carbide, nitride or boride, mostly measured as liquid drops and then raised by 28% (the median by which the solid metals' calculated surface energies exceed their liquids' measured surface tensions), were 1.3 J/m² too high on average, and their differences hardly beat predicting none (1.15 against 1.26 J/m²). The work functions of 41 faces, nearly all of elements, were 0.31 eV off, and 0.11 eV too low on average. Works between other compounds, and the distance, are unchecked. About a fifth of the library was added after this comparison: most of its magnets, ordered alloys and semimetals, every crystal of over 24 atoms, and those with Pr, Nd or a noble gas.", "properties": {"work of separation": {"bar": "missed, with an error in a change of 1.18 J/m², against a bar of 0.45 and 1.44 for predicting no change", "least_change_taken_as_resolved": "1.45 J/m²"}, "contact potential": {"bar": "missed, with an error in a change of 0.41 eV, against a bar of 0.30 and 0.82 for predicting no change", "least_change_taken_as_resolved": "0.45 eV"}}}, "warnings": ["Nothing tests how far the two crystals would react in time, or whether this interface could be grown. Other faces, endings or oxygen contents can give very different values."], "caution": "Some of these results are doubtful; see the notes after them.", "substrate": {"formula": "Sc2C", "space_group": "P-3m1", "lattice_lengths_A": [3.322, 3.322, 5.645], "face": "(01-11)", "cells_in_the_ending": 1, "outer_planes_before_relaxing": "ScC, Sc at 0.6 Å, ScC at 2.7 Å", "on_the_relaxed_bare_face": "each element's outermost atom lies at a depth of 0.0 Å for Sc and 0.3 Å for C", "bare_work_function_eV": 3.15}, "film": {"formula": "YGa2", "space_group": "P6/mmm", "lattice_lengths_A": [4.164, 4.164, 4.111], "face": "(10-11)", "cells_in_the_ending": 1, "outer_planes_before_relaxing": "Ga, Y at 0.5 Å, Ga at 0.9 Å, Ga at 2.7 Å", "on_the_relaxed_bare_face": "each element's outermost atom lies at a depth of 0.0 Å for Ga and 0.5 Å for Y", "note": "The lattice lengths are the unstrained crystal's, and the bare levels the strained film's.", "bare_work_function_eV": 4.15}, "fit": "4 cells of YGa₂(10-11) on 4 of Sc₂C(01-11), with [1-210] along [10-1-1], in 84.2 Å² and 120 atoms; the film is strained by −2.9% and −4.8% in the plane and +3.0% along its normal", "values": {"work_of_separation_J_per_m2": 1.98, "shortest_distance_across_A": 2.06, "contact_potential_eV": 1.0}, "standard_errors": {}, "definitions": {"work_of_separation_J_per_m2": "The energy to part the interface into two relaxed slabs, with the film still strained.", "shortest_distance_across_A": "The shortest distance between an atom of the substrate and one of the film.", "contact_potential_eV": "The film's work function less the substrate's, on the bare faces that join."}, "search": ["the learned potential PET-MAD, with D3's dispersion, relaxed 32 placings, and has a work of separation of 2.15 J/m² for this one", "Sc₂C ends, before relaxing and in one cell of its face, in ScC, Sc at 0.6 Å, ScC at 2.7 Å", "YGa₂ ends, before relaxing and in one cell of its face, in Ga, Y at 0.5 Å, Ga at 0.9 Å, Ga at 2.7 Å"], "other_endings": [], "bonding": "shortest distance across 2.06 Å (Ga–C, the film's atom first); contacts within 1.17 times their covalent radii and 0.7 Å of both atoms' shortest: Ga–C 2.4 per nm² at 2.06–2.11 Å, Y–C 1.2 per nm² at 2.71 Å, Ga–Sc 13.1 per nm² at 2.73–3.42 Å, Y–Sc 3.6 per nm² at 3.16–3.41 Å", "structure": {"cell_A": [[4.983, 6.336, 0.0], [-8.306, 6.336, 0.0], [0.0, 0.0, 38.4]], "symbols": "Sc C Sc Sc C Sc Sc C Sc Sc C Sc Sc C Sc Sc C Sc Sc C Sc Sc C Sc Sc C Sc Sc C Sc Sc C Sc Sc C Sc Sc C Sc Sc C Sc Sc C Sc Sc C Sc Sc C Sc Sc C Sc Sc C Sc Sc C Sc Ga Y Ga Ga Y Ga Ga Y Ga Ga Y Ga Ga Y Ga Ga Y Ga Ga Y Ga Ga Y Ga Ga Y Ga Ga Y Ga Ga Y Ga Ga Y Ga Ga Y Ga Ga Y Ga Ga Y Ga Ga Y Ga Ga Y Ga Ga Y Ga Ga Y Ga Ga Y Ga", "substrate_atoms": 60, "positions_from_the_learned_potential_A": [[-1.66, 6.83, 6.89], [-6.65, 5.44, 7.17], [-3.33, 10.22, 7.35], [-6.64, 5.52, 9.4], [-3.32, 10.29, 9.6], [-1.66, 8.76, 9.86], [-3.32, 10.48, 11.85], [-1.66, 8.95, 12.14], [-3.32, 7.41, 12.43], [-1.67, 9.15, 14.45], [-3.31, 7.62, 14.73], [-3.3, 12.42, 14.92], [-3.3, 7.71, 17.16], [-4.98, 6.22, 17.19], [-1.64, 11.06, 17.44], [1.66, 6.83, 6.89], [-3.33, 5.44, 7.17], [-4.99, 3.89, 7.35], [-3.32, 5.52, 9.4], [-4.98, 3.96, 9.6], [1.66, 8.76, 9.86], [-4.98, 4.15, 11.85], [-3.32, 2.61, 12.14], [-0.0, 7.41, 12.43], [-3.33, 2.81, 14.39], [-0.01, 7.62, 14.69], [-4.98, 6.11, 14.97], [0.06, 7.68, 16.95], [-1.7, 6.14, 17.25], [-3.35, 4.62, 17.2], [-4.99, 6.83, 6.89], [3.32, 5.44, 7.17], [1.66, 3.89, 7.35], [3.32, 5.52, 9.4], [1.66, 3.96, 9.6], [-4.98, 8.76, 9.86], [1.66, 4.15, 11.85], [-4.98, 8.95, 12.14], [-6.64, 7.41, 12.43], [-4.97, 9.14, 14.4], [-6.65, 7.62, 14.67], [1.66, 6.06, 14.81], [-6.7, 7.79, 16.95], [-3.33, 12.57, 17.18], [3.39, 4.67, 17.24], [-0.0, 0.49, 6.89], [-0.01, 5.44, 7.17], [-1.66, 3.89, 7.35], [0.0, 5.52, 9.4], [-1.66, 3.96, 9.6], [-0.0, 2.43, 9.86], [-1.66, 4.15, 11.85], [0.0, 2.61, 12.14], [3.32, 7.41, 12.43], [-0.01, 2.82, 14.41], [-1.65, 1.27, 14.64], [-1.67, 6.08, 14.99], [-1.67, 1.39, 16.91], [1.65, 6.08, 16.93], [-0.03, 4.68, 17.49], [-4.59, 8.46, 31.51], [-4.26, 5.67, 31.04], [-6.63, 7.49, 30.63], [-2.59, 6.93, 28.86], [-4.95, 8.73, 28.26], [-4.36, 5.75, 27.76], [-5.71, 6.78, 26.08], [-2.62, 6.96, 25.53], [-4.94, 8.73, 24.98], [2.05, 3.43, 23.23], [-5.73, 6.77, 22.73], [-2.74, 7.1, 22.5], [-3.78, 7.85, 20.49], [-0.79, 8.1, 20.18], [-5.46, 6.7, 19.17], [-1.69, 3.71, 31.51], [3.63, 7.25, 31.04], [1.26, 9.08, 30.63], [0.32, 2.17, 28.86], [-2.04, 3.98, 28.26], [3.53, 7.33, 27.76], [2.18, 8.36, 26.08], [0.28, 2.21, 25.53], [-2.03, 3.98, 24.98], [-3.32, 4.95, 23.27], [2.23, 8.38, 22.63], [0.24, 2.22, 22.11], [-0.73, 3.02, 19.88], [2.21, 3.27, 20.1], [-3.07, 2.42, 19.25], [-2.1, 11.63, 31.51], [-1.77, 8.84, 31.04], [-4.14, 10.66, 30.63], [-0.09, 10.09, 28.86], [-2.46, 11.9, 28.26], [-1.87, 8.92, 27.76], [-3.22, 9.94, 26.08], [-0.13, 10.13, 25.53], [-2.45, 11.9, 24.98], [4.45, 6.55, 23.22], [-3.24, 10.01, 22.64], [-0.23, 10.23, 22.32], [-1.28, 11.03, 20.33], [-3.05, 5.04, 20.3], [-3.21, 9.83, 19.29], [0.81, 6.88, 31.51], [1.14, 4.08, 31.04], [-1.23, 5.91, 30.63], [2.81, 5.34, 28.86], [0.45, 7.15, 28.26], [1.04, 4.17, 27.76], [-0.31, 5.19, 26.08], [2.77, 5.37, 25.53], [0.46, 7.14, 24.98], [-0.78, 8.15, 23.25], [-0.3, 5.15, 22.97], [2.57, 5.49, 21.97], [1.89, 6.26, 19.0], [4.75, 6.46, 19.84], [-0.02, 5.38, 20.2]], "relaxed_positions_A": [[-1.66, 6.83, 6.89], [-6.65, 5.44, 7.17], [-3.33, 10.22, 7.35], [-6.64, 5.52, 9.4], [-3.32, 10.29, 9.6], [-1.66, 8.76, 9.86], [-3.32, 10.48, 11.85], [-1.66, 8.95, 12.14], [-3.32, 7.41, 12.43], [-1.67, 9.15, 14.44], [-3.31, 7.62, 14.71], [-3.31, 12.43, 14.93], [-3.33, 7.76, 17.17], [-5.01, 6.25, 17.18], [-1.67, 11.07, 17.48], [1.66, 6.83, 6.89], [-3.33, 5.44, 7.17], [-4.99, 3.89, 7.35], [-3.32, 5.52, 9.4], [-4.98, 3.96, 9.6], [1.66, 8.76, 9.86], [-4.98, 4.15, 11.85], [-3.32, 2.61, 12.14], [0.0, 7.41, 12.43], [-3.32, 2.82, 14.4], [-0.01, 7.62, 14.68], [-4.99, 6.11, 14.99], [0.07, 7.73, 16.94], [-1.69, 6.22, 17.28], [-3.36, 4.68, 17.28], [-4.99, 6.83, 6.89], [3.32, 5.44, 7.17], [1.66, 3.89, 7.35], [3.32, 5.52, 9.4], [1.66, 3.96, 9.6], [-4.98, 8.76, 9.86], [1.66, 4.15, 11.85], [-4.98, 8.95, 12.14], [-6.64, 7.41, 12.43], [-4.96, 9.14, 14.41], [-6.65, 7.63, 14.68], [1.65, 6.07, 14.83], [-6.71, 7.81, 16.98], [-3.34, 12.59, 17.19], [3.4, 4.69, 17.28], [-0.0, 0.49, 6.89], [-0.01, 5.44, 7.17], [-1.66, 3.89, 7.35], [0.0, 5.52, 9.4], [-1.66, 3.96, 9.6], [-0.0, 2.43, 9.86], [-1.66, 4.15, 11.85], [0.0, 2.61, 12.14], [3.32, 7.41, 12.43], [-0.01, 2.82, 14.4], [-1.65, 1.28, 14.64], [-1.67, 6.1, 15.01], [-1.66, 1.41, 16.93], [1.63, 6.11, 16.95], [-0.05, 4.73, 17.56], [-4.59, 8.43, 31.59], [-4.26, 5.64, 31.13], [-6.63, 7.46, 30.71], [-2.58, 6.9, 28.94], [-4.95, 8.7, 28.34], [-4.36, 5.72, 27.84], [-5.71, 6.75, 26.17], [-2.62, 6.93, 25.62], [-4.94, 8.7, 25.06], [2.07, 3.36, 23.28], [-5.71, 6.75, 22.79], [-2.69, 7.04, 22.52], [-3.79, 7.85, 20.55], [-0.79, 8.05, 20.19], [-5.44, 6.68, 19.2], [-1.68, 3.68, 31.59], [3.63, 7.22, 31.13], [1.26, 9.05, 30.71], [0.32, 2.14, 28.94], [-2.04, 3.95, 28.34], [3.53, 7.3, 27.84], [2.18, 8.33, 26.17], [0.28, 2.18, 25.62], [-2.03, 3.95, 25.06], [-3.33, 4.92, 23.36], [2.22, 8.34, 22.73], [0.19, 2.24, 22.18], [-0.72, 3.01, 19.86], [2.22, 3.25, 20.14], [-3.07, 2.41, 19.3], [-2.1, 11.6, 31.59], [-1.77, 8.81, 31.13], [-4.14, 10.63, 30.71], [-0.09, 10.06, 28.94], [-2.46, 11.87, 28.34], [-1.87, 8.89, 27.84], [-3.22, 9.91, 26.17], [-0.13, 10.1, 25.62], [-2.45, 11.87, 25.06], [4.51, 6.5, 23.24], [-3.24, 9.95, 22.71], [-0.19, 10.17, 22.34], [-1.29, 11.02, 20.41], [-3.04, 4.99, 20.42], [-3.22, 9.83, 19.35], [0.81, 6.85, 31.59], [1.14, 4.05, 31.13], [-1.23, 5.88, 30.71], [2.81, 5.31, 28.94], [0.45, 7.12, 28.34], [1.04, 4.14, 27.84], [-0.31, 5.16, 26.17], [2.77, 5.35, 25.62], [0.46, 7.11, 25.06], [-0.79, 8.14, 23.34], [-0.3, 5.11, 23.06], [2.59, 5.44, 22.09], [1.88, 6.28, 18.99], [4.73, 6.46, 19.87], [0.07, 5.36, 20.32]], "largest_force_eV_per_A": 0.043}, "notes_on_the_results": {"warnings": ["The joined cell has rearranged, moving an atom of Ga in YGa₂ by 1.6 Å, and another search could end elsewhere."]}, "run_times": ["structure search with the learned potential PET-MAD and D3 (120 atoms): 127 s on 16 vCPUs (Intel Xeon).", "r²SCAN+rVV10 relaxation of a slab in our DFT code, 3 runs (60 to 120 atoms): 55 to 239 s each on 16 vCPUs (AMD EPYC).", "r²SCAN+rVV10 single point of a slab in our DFT code, 3 runs (60 to 120 atoms): 53 to 284 s each on 16 vCPUs (AMD EPYC, Intel Xeon)."]}